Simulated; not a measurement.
{"material": "amorphous Ni₅₀B₃₃W₁₇", "nominal_atomic_percent": {"B": 33.0, "Ni": 50.0, "W": 17.0}, "how_its_cells_were_made": "The learned potential PET-MAD-S 1.6 cooled 6 melts of about 100 atoms (starting temperature 3700 to 4000 K) at 100 to 110 K/ps, with its pressure corrected to DFT's, to 45% of their starting temperature, and then to 300 K in a few ps. VASP, in r²SCAN at one k-point, without spin, then relaxed each glass's atoms and volume at 0 K. So fast a quench leaves more disorder than a real glass has, and the composition may really crystallise or unmix.", "cell": "Number 1 of 6. One cell's values scatter about the glass's.", "atoms_in_the_cell": {"B": 32, "Ni": 49, "W": 17}, "structure": {"method": "A learned potential's quench, relaxed in r²SCAN by VASP.", "cubic_cell_side_angstrom": 9.896, "positions_angstrom": {"B": [[7.1, 7.85, 7.34], [1.77, 5.36, 8.21], [7.57, 3.97, 6.96], [6.54, 9.34, 0.34], [8.54, 7.44, 3.18], [7.6, 0.73, 6.08], [7.62, 6.78, 1.55], [8.7, 5.14, 7.65], [3.86, 1.38, 3.25], [2.72, 0.49, 0.28], [6.67, 6.15, 9.82], [4.63, 3.92, 7.13], [7.24, 4.47, 3.99], [9.53, 1.74, 3.64], [3.85, 2.25, 7.31], [2.14, 4.14, 5.11], [1.94, 5.62, 4.11], [1.63, 9.05, 6.32], [3.11, 8.99, 9.05], [4.55, 3.84, 1.08], [0.32, 7.85, 6.08], [5.94, 2.68, 0.59], [9.66, 8.24, 9.22], [9.28, 3.93, 6.56], [5.35, 4.43, 3.79], [9.67, 1.71, 9.28], [4.37, 0.77, 6.36], [5.89, 8.74, 4.61], [8.54, 1.09, 2.05], [1.57, 9.14, 4.55], [4.02, 8.14, 2.07], [6.29, 2.97, 4.54]], "Ni": [[9.53, 7.45, 1.38], [8.0, 2.95, 2.85], [1.65, 1.54, 4.0], [5.73, 7.46, 1.22], [5.21, 9.51, 2.89], [4.5, 9.47, 0.63], [8.13, 9.52, 7.78], [8.23, 2.46, 0.5], [3.8, 5.36, 4.85], [8.19, 2.73, 5.29], [3.14, 7.2, 0.3], [2.36, 1.03, 6.54], [1.32, 5.53, 2.15], [3.45, 9.86, 4.64], [2.68, 0.1, 2.27], [8.75, 2.06, 7.58], [4.26, 7.64, 4.09], [7.53, 8.82, 2.16], [0.81, 2.77, 6.04], [1.38, 8.92, 0.42], [0.29, 3.94, 8.5], [0.82, 6.17, 9.78], [8.68, 5.46, 2.76], [7.79, 0.65, 3.9], [4.51, 3.15, 8.99], [7.69, 7.86, 9.58], [3.63, 8.75, 6.88], [0.56, 0.1, 8.08], [4.25, 0.67, 8.43], [6.87, 3.77, 8.92], [4.83, 5.49, 9.69], [5.93, 4.63, 5.8], [8.25, 5.49, 5.48], [0.78, 5.47, 6.38], [2.61, 3.84, 7.14], [5.61, 7.18, 6.04], [5.71, 0.96, 4.74], [6.58, 1.03, 1.57], [6.79, 5.89, 7.77], [6.61, 1.16, 9.1], [2.31, 7.3, 5.38], [0.16, 6.77, 4.27], [5.99, 9.49, 6.67], [3.77, 1.94, 1.09], [5.37, 2.63, 2.78], [9.82, 4.05, 1.12], [9.0, 7.12, 7.54], [8.91, 0.06, 0.3], [8.5, 5.5, 9.62]], "W": [[2.84, 3.57, 2.86], [6.48, 6.56, 3.7], [0.31, 3.92, 3.87], [3.97, 2.75, 5.13], [6.15, 2.22, 6.93], [3.81, 6.05, 7.51], [1.94, 2.01, 8.83], [0.05, 9.43, 2.97], [1.68, 7.59, 8.0], [2.01, 7.68, 2.81], [6.58, 4.69, 1.6], [0.91, 1.82, 1.39], [4.04, 5.8, 2.26], [2.45, 4.3, 0.19], [5.25, 7.94, 8.65], [9.79, 0.37, 5.63], [8.07, 8.28, 5.26]]}}, "density": {"method": "The volume that VASP's r²SCAN gave after the learned potential's quench.", "known_error": "Against 31 measured amorphous metals it was 3% high on average, and its root-mean-square error in a change was 9%.", "g_per_cm3": 10.9}, "resistivity": {"method": "Calculated by the Kubo–Greenwood formula, in r²SCAN without spin, by our plane-wave PAW DFT code, at 500 eV on a shifted 3×3×3 mesh. The formula's delta function is broadened to a half-width of 0.1 eV at 1/e of its height. The conductivity is averaged over the axes. The structure is VASP's relaxed one, with no thermal motion, so the temperature enters only by the Fermi function. Spin–orbit coupling, localisation beyond the cell, and a real sample's impurities, voids and surfaces are left out.", "known_error": "It narrowly missed our bar on 93 measured amorphous metals with under 40% of Mn, Fe and Co. It was about 10% low on average, and the root-mean-square error of the logarithm was 26% (32% among films), against 53% for one constant. By a split made afterwards, the 71 that are based on transition metals give 21% against 28%, with 83% of clearly different pairs in the right order, where our bar is 85%. All ten that measure over 300 µΩ cm came out at 0.4 to 0.7 of that. Only one of the 93 held nitrogen, and none was a boride or phosphide of an early transition metal.", "cautions": ["Some of these results are doubtful; see the notes after them."], "at_300_k_microohm_cm": 163.0, "at_other_broadenings_microohm_cm": {"0.05 eV": 177.0, "0.2 eV": 167.0, "0.4 eV": 158.0}, "notes_on_the_results": {"cautions": ["In this cell, the program found no broadening at which the conductivity is level at 300 K.", "Among the checked alloys that were calculated at 100 to 200 µΩ cm, one constant did as well as this method (22%), so a small difference from another such alloy may not be real."]}}, "density_of_states": {"method": "Our sums over the same levels, in r²SCAN without spin, by our plane-wave PAW DFT code, each broadened by exp(−x²/s²) with s = 0.15 eV, and counting both spins.", "known_error": "It wasn't checked against measurements. A measured Sommerfeld coefficient is larger than the bare one, by the electrons' coupling to vibrations and spins.", "at_the_fermi_level_per_ev_and_atom": 0.54}, "run_times": ["r²SCAN ground state and Kubo–Greenwood sums in our DFT code (98 atoms): 123 s on 16 vCPUs (AMD EPYC)."]}